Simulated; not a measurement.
{"formula": "CrMn3Rh12", "space_group": "P4/mmm", "property": "Bader charges", "method": {"name": "r²SCAN, with Bader's analysis of the density", "program": "our DFT code", "known_error": "In our tests on over 100 crystals, our DFT code's and VASP's mean charges of an element differed by 0.01 e in the median, and by about 0.3 e at most, in perchlorates, where our DFT code's match a calculation with all the electrons."}, "notes": ["A Bader charge is not an oxidation state: in a salt it's usually smaller, and in an alloy it also counts how the atoms share the space.", "Our own script averages the atoms' charges, and gives any maximum of the density on a bond between two like atoms of a non-metal or metalloid to those atoms.", "Electrons between the atoms, as in an electride, count as an atom's unless the density has a maximum there.", "The remaining notes are on the crystal's structure and ground state.", "r²SCAN puts the magnetic metals Cr, Fe and Co too low in energy beside many of their compounds, so one that has been made can seem unstable, most of all where that element is among its competing phases.", "r²SCAN can give a metal moments that are too large, or that the real one lacks, and can choose the wrong order."], "caution": "The crystal's structure or ground state is in some doubt; see the notes after the results.", "structure": {"cell": {"a": 3.786, "c": 15.263}, "sites": [["Cr", "1a", 0, 0, 0], ["Mn", "1b", 0, 0, 0.5], ["Mn", "2g", 0, 0, 0.2502], ["Rh", "1c", 0.5, 0.5, 0], ["Rh", "1d", 0.5, 0.5, 0.5], ["Rh", "2h", 0.5, 0.5, 0.2489], ["Rh", "4i", 0, 0.5, 0.1218], ["Rh", "4i", 0, 0.5, 0.3747]], "relaxed_in": "r²SCAN", "starting_structure": "a calculated one from the Alexandria database"}, "values": {"mean_charges_e": {"Cr": 1.05, "Mn": 0.91, "Rh": -0.32}, "mean_basin_volumes_Å3": {"Cr": 9.4, "Mn": 9.9, "Rh": 15.0}}, "ground_state": {"method": "r²SCAN", "program": "our DFT code", "energy_above_hull_meV_per_atom": 8, "magnetic_order": "ferrimagnetic", "kind_of_order_is_decided_in_this_method": false}, "notes_on_the_results": {"notes": ["The remaining notes are on the crystal's structure and ground state.", "The magnetic order is undecided, since the lowest states are too close to rank with confidence."]}, "run_times": {"this_property": ["Our DFT code, r²SCAN single point with Bader charges (16 atoms, 972 k-points, spin-polarised): 2.1 min on 16 vCPUs (Intel Xeon)."]}}